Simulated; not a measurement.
{"formula": "GeVI4", "space_group": "C2/m", "property": "effective masses", "method": {"name": "r²SCAN+U+rVV10 without spin–orbit coupling or phonons, as the bare bands' conductivity masses, averaged over each edge's carriers at 300 K", "program": "The DFT code and BoltzTraP2 26.3.1", "known_error": "We have no test on magnets, whose masses depend strongly on the functional and the U."}, "notes": ["The layers lie in the bc plane.", "A carrier's mass is the harmonic mean over directions.", "The distance to the next band is the least at one k-point, among the states within 0.1 eV of the edge.", "A density-of-states mass is that of one band with both spins which would hold as many carriers.", "Spin–orbit coupling on its heavy atoms can change the masses markedly.", "The moments are held in their order, which a real crystal may have lost at 300 K. Another order, even of nearly the same energy, can halve or double a heavy mass.", "These masses can depend strongly on the U, and with the same U two codes differed by a quarter in one of our tests. Real carriers in such a crystal may hop as small polarons, which are left out.", "Coordinates of k are in the reciprocal axes of the conventional cell.", "The remaining notes are on the crystal's structure and ground state.", "In our tests on five chlorides and bromides, the gap in r²SCAN with a U was up to 1.5 eV too narrow.", "r²SCAN+U+rVV10 can choose the wrong magnetic order, or give one to a crystal that really has none."], "structure": {"cell": {"a": 15.409, "b": 4.157, "c": 7.236, "beta": 117.81}, "sites": [["Ge", "2a", 0, 0, 0], ["V", "2d", 0, 0.5, 0.5], ["I", "4i", 0.1209, 0, 0.7764], ["I", "4i", 0.3754, 0, 0.6974]], "relaxed_in": "r²SCAN+U+rVV10 (U = 1 eV on V)", "starting_structure": "a calculated one from the Alexandria database"}, "values": {"electron_mass_mₑ": 0.47, "electron_masses_by_direction_mₑ": {"along b": 0.26, "at 11° from c": 0.49, "at 11° from the normal to the bc plane": 2.1}, "electron_mass_within_layers_mₑ": 0.34, "electron_density_of_states_mass_mₑ": 0.61, "effective_density_of_conduction_states_at_300_K_per_cm3": 1.2e+19, "conduction_bottom_at": "zone-boundary point k = (1, 0, 0)", "distance_to_the_next_conduction_band_of_its_spin_eV": 0.27, "distance_to_the_conduction_bottom_of_the_other_spin_eV": 0.02, "hole_mass_mₑ": 1.8, "hole_masses_by_direction_mₑ": {"at 19° from c": 1.6, "along b": 1.8, "at 19° from the normal to the bc plane": 1.9}, "hole_mass_within_layers_mₑ": 1.7, "hole_density_of_states_mass_mₑ": 1.7, "effective_density_of_valence_states_at_300_K_per_cm3": 5.4e+19, "valence_top_at": "zone-boundary point k = (1, 0, 0)", "distance_to_the_next_valence_band_of_its_spin_eV": 0.5, "distance_to_the_valence_top_of_the_other_spin_eV": 0.39}, "ground_state": {"method": "r²SCAN+U+rVV10", "program": "dft", "energy_above_hull_meV_per_atom": 7, "magnetic_order": "ferromagnetic"}, "run_times": {"this_property": ["r²SCAN+U+rVV10 single point with band energies, 6 runs (6 atoms, 240 k-points, spin-polarised): from 17 s (bands at 19 k-points) to 39 s (bands at 320 k-points) on 16 vCPUs (Intel Xeon), summing to 2.9 min.", "BoltzTraP2, band interpolation and Boltzmann transport (6 atoms, 6 bands, 605 irreducible k-points): 29 s on 4 vCPUs (Intel Xeon).", "Together these used 48 vCPU-minutes."]}}